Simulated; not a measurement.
{"formula": "Y3IrIn3Si2", "space_group": "P-62m", "property": "optical response and colour of a metal", "method": {"name": "r²SCAN", "program": "dft", "known_error": "In our tests on 21 metals, its reflectance near 633 nm missed the measured one by 4 percentage points in the median, but by 19 to 28 in copper, TiN and AuAl₂, and in an earlier test by 38 in VN."}, "notes": ["The spectrum is that of independent particles, without local fields or spin–orbit coupling. The free electrons' damping isn't calculated, but taken as 0.1 eV. The transitions between bands are smeared by 0.1 eV, and their lifetimes, which would smooth peaks and dips, are left out.", "A reflectance is a flat surface's at normal incidence, and the colour is that of its mirror reflection in daylight. They and ε are means over polarisations. The film is free-standing and has that mean ε, and the sunlight is AM1.5G. The sphere is far smaller than the wavelength, and a value for a range is a mean over photon energy. The dip is the lowest clear local minimum from 390 to 750 nm, and its place is only rough.", "The lowest plasmon is taken as the first energy at which ε₁ rises through zero with an ε₂ under 2, or under 5 if that zero is sharp. The strongest peak of energy loss can lie far higher. Over 8 eV ε₁ often grazes zero, so the plasmon can be many eV wide, and another zero could have counted. Its energy hasn't been tested against measurement."], "structure": {"cell": {"a": 7.214, "c": 4.31}, "sites": [["Y", "3f", 0.4066, 0, 0], ["Ir", "1a", 0, 0, 0], ["In", "3g", 0.7538, 0, 0.5], ["Si", "2d", "1/3", "2/3", 0.5]], "relaxed_in": "r²SCAN", "starting_structure": "a calculated one from the Alexandria database"}, "values": {"unscreened_plasma_energy_of_free_electrons_eV": 2.89, "least_unscreened_plasma_energy_over_polarisations_eV": 2.74, "polarisation_of_plasmon_and_onset": "along c", "lowest_plasmon_eV": 13.99, "interband_onset_eV": null, "reflectance_percent": {"450 nm": 52, "550 nm": 48, "633 nm": 51, "650 nm": 51}, "permittivity_at_633_nm": {"ε1": 10, "ε2": 22}, "dip_in_reflectance": {"wavelength_nm": 520, "reflectance_percent": 46}, "interband_ε2": {"0.5 eV": 15, "0.75 eV": 4.9, "1 eV": 7.9, "1.25 eV": 16, "1.5 eV": 17, "2 eV": 21, "3 eV": 20, "5 eV": 8.1}, "colour_CIELAB": {"L*": 75, "a*": 4, "b*": -3, "C*": 5}, "sunlight_absorbed_by_an_opaque_piece_percent": 52, "daylight_through_a_10_nm_film_percent": 22, "width_of_hyperbolic_range_eV": 0.0, "absorption_of_a_small_sphere_in_water_um2_per_um3": {"400 to 700 nm": 9.7, "700 to 1350 nm": 3.0}, "mean_interband_ε2_from_800_to_2500_nm": 11}, "ground_state": {"method": "r²SCAN", "program": "dft", "energy_above_hull_meV_per_atom": 59, "magnetic_order": "none"}, "notes_on_the_results": {"notes": ["The free electrons' plasma energy is 2.89 eV (2.7 across c and 3.2 along c). The plasmon is given for light polarised along c, where the crystal conducts best. That polarisation's ε₁ first rises through zero at 0.75 eV, but with an ε₂ of 5.6 that is too damped to count as a plasmon. The lowest zero that is sharp, or has little loss, is the plasmon at 13.99 eV.", "Up to 8 eV, the mean ε₂ of the transitions between bands has local peaks of 24 at 1.8 eV and 23 at 2.7 eV. For light polarised along c, the ε₂ of the transitions between bands is already over 1 at 0.3 eV, the lowest energy that is looked at, so no onset is given. A clear window, in which it stays under 1 just above the plasmon, is looked for only where the plasmon lies under 5 eV.", "Between 0.5 and 5 eV, a small sphere of it in water absorbs with its most prominent peak at 0.69 eV, where its cross-section for each volume is 7.8 μm² per μm³ and ε is −4.5 + 6.6i for the polarisation that absorbs most. By 5 eV that cross-section has risen further, to 62. The sphere's plasmon needs ε₁ near −3.5 and a small ε₂.", "From 3.25 eV to 3.69 eV, ε₁ is negative for one polarisation and positive for another, and that is the widest of several such stretches. But to count as hyperbolic it has to be larger in size than ε₂ in both, and no such range is 0.05 eV wide. Within that stretch it comes nearest at 3.54 eV, where ε is −3.1 + 19i across c and 3.3 + 19i along c."]}, "run_times": {"this_property": ["r²SCAN single point with independent-particle optics (9 atoms, 360 k-points, 127 bands, k·p interpolation between the k-points): 67 s on 4 vCPUs (AMD EPYC)."]}}